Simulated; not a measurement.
{"formula": "WMo3", "space_group": "Immm", "property": "surface energy and work function", "of": {"face": "(0 1 1)", "termination": "half a plane of Mo, with Mo at 1.00 Å and W at 2.00 Å beneath it as cut"}, "method": {"name": "r²SCAN on a slab", "program": "dft", "known_error": "In our r²SCAN tests, work functions were 0.2 eV too low on average and up to 0.7 (37 faces of 16 crystals), and five elements' mean surface energies within 21% of measurement; compounds' are untested."}, "notes": ["The surface stress is rough: in our test on one face of a metal, it went from 0.8 to 1.9 N/m with the mesh and the thickness.", "The cut leaves half of one plane on each side, and a face that ends in a whole plane can have very different values.", "The cut breaks 44.5 Mo–Mo (2.73 to 3.16 Å) and 25.4 W–Mo (2.73 to 3.16 Å) bonds per nm², for the two new faces together.", "The slab is bare and stoichiometric. A learned potential (PET-OMat) chose its cut and starting positions, from which r²SCAN relaxed it. A reconstruction may have been missed, and no other thickness was tried.", "The values leave out spin–orbit coupling."], "values": {"surface_energy_J_per_m2": 3.52, "work_function_eV": 3.61, "tensile_surface_stress_averaged_over_directions_N_per_m": 3.6, "outer_atoms_move_out_from_slab_middle_A": {"Mo": -0.24}}, "structure": {"cell": {"a": 3.155, "b": 4.463, "c": 8.927}, "sites": [["W", "2a", 0, 0, 0], ["Mo", "2c", 0.5, 0.5, 0], ["Mo", "4j", 0.5, 0, 0.25]], "relaxed_in": "r²SCAN", "starting_structure": "a calculated one from the Alexandria database", "slab": {"atoms": 32, "thickness_A": 16.0, "surface_cell": {"a": 5.23, "b": 6.31, "gamma": 107.5}}}, "ground_state": {"method": "r²SCAN", "program": "dft", "energy_above_hull_meV_per_atom": 2, "magnetic_order": "none"}, "notes_on_the_results": {"notes": ["Another cut of this face gives 3.48 J/m², as the mean of its two sides."]}, "run_times": {"this_property": ["The learned potential PET-OMat, first guess at the structure, which DFT may not use (4 atoms): 11 s on 4 vCPUs (AMD EPYC).", "The learned potential PET-OMat, screening and relaxations of candidate slabs, 4 runs (at most 112 atoms): from 24 s (1 face) to 98 s (13 faces) on 16 vCPUs (AMD EPYC), summing to 3.0 min.", "r²SCAN relaxation in a fixed cell, 5 runs (cell with vacuum): from 17 s (12 atoms, 108 k-points, 5 steps) to 70 s (32 atoms, 42 k-points, 6 steps) on 16 vCPUs (AMD EPYC), summing to 3.6 min.", "r²SCAN single point, 6 runs: from 23 s (12 atoms, 234 k-points, cell with vacuum) to 60 s (32 atoms, 99 k-points, cell with vacuum) on 16 vCPUs (AMD EPYC), summing to 3.8 min.", "r²SCAN single point, 3 runs (4 atoms): from 42 s (3,718 k-points) to 65 s (3,510 k-points) on 4 vCPUs, summing to 2.8 min.", "Together these used 3.0 vCPU-hours.", "These runs were for 5 cuts of its faces together."]}}